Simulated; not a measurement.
{"formula": "Pd7AlGe2", "space_group": "I4/mmm", "property": "optical response and colour of a metal", "method": {"name": "r²SCAN", "program": "dft", "known_error": "In our tests on 21 metals, its reflectance near 633 nm missed the measured one by 4 percentage points in the median, but by 19 to 28 in copper, TiN and AuAl₂, and in an earlier test by 38 in VN."}, "notes": ["The spectrum is that of independent particles, without local fields or spin–orbit coupling. The free electrons' damping isn't calculated, but taken as 0.1 eV. The transitions between bands are smeared by 0.1 eV, and their lifetimes, which would smooth peaks and dips, are left out.", "A reflectance is a flat surface's at normal incidence, and the colour is that of its mirror reflection in daylight. They and ε are means over polarisations. The film is free-standing and has that mean ε, and the sunlight is AM1.5G. The sphere is far smaller than the wavelength, and a value for a range is a mean over photon energy.", "The lowest plasmon is taken as the first energy at which ε₁ rises through zero with an ε₂ under 2, or under 5 if that zero is sharp."], "values": {"unscreened_plasma_energy_of_free_electrons_eV": 4.62, "least_unscreened_plasma_energy_over_polarisations_eV": 4.28, "polarisation_of_plasmon_and_onset": "along c", "lowest_plasmon_eV": null, "interband_onset_eV": null, "reflectance_percent": {"450 nm": 54, "550 nm": 61, "633 nm": 63, "650 nm": 63}, "permittivity_at_633_nm": {"ε1": -8.5, "ε2": 20}, "interband_ε2": {"0.5 eV": 104, "0.75 eV": 37, "1 eV": 29, "1.25 eV": 31, "1.5 eV": 32, "2 eV": 19, "3 eV": 10, "5 eV": 5.5}, "plasmonic_quality_−ε1/ε2_at_633_nm": 0.43, "colour_CIELAB": {"L*": 82, "a*": 0, "b*": 6, "C*": 6}, "sunlight_absorbed_by_an_opaque_piece_percent": 36, "daylight_through_a_10_nm_film_percent": 26, "width_of_hyperbolic_range_eV": 0.0, "absorption_of_a_small_sphere_in_water_um2_per_um3": {"400 to 700 nm": 19, "700 to 1350 nm": 4.6}, "mean_interband_ε2_from_800_to_2500_nm": 41}, "structure": {"cell": {"a": 4.002, "c": 19.489}, "sites": [["Pd", "2a", 0, 0, 0], ["Pd", "4d", 0, 0.5, 0.25], ["Pd", "8g", 0, 0.5, 0.096], ["Al", "2b", 0, 0, 0.5], ["Ge", "4e", 0, 0, 0.1713]], "relaxed_in": "r²SCAN", "starting_structure": "a guess, made by putting other elements into a known structure and scaling its cell"}, "ground_state": {"method": "r²SCAN", "program": "dft", "energy_above_hull_meV_per_atom": 33, "magnetic_order": "none"}, "notes_on_the_results": {"notes": ["The free electrons' plasma energy is 4.62 eV (4.3 across c and 5.2 along c). The plasmon is given for light polarised along c, where the crystal conducts best. That polarisation's ε₁ first rises through zero at 4.53 eV, but with an ε₂ of 5.5 that is too damped to count as a plasmon. That polarisation has no plasmon up to 24 eV.", "For light polarised along c, the ε₂ of the transitions between bands is already over 1 at 0.3 eV, the lowest energy that is looked at, so no onset is given.", "At 633 nm, depending on the polarisation, it reflects 61% across c and 66% along c, a contrast of 5 points.", "The absorption of a small sphere of it in water has no strong, clear peak between 0.5 and 5 eV, but rises to 75 μm² per μm³ by 5 eV. The sphere's plasmon needs ε₁ near −3.5 and a small ε₂.", "From 7.00 eV to 8 eV, the highest that is looked at, ε₁ is negative for one polarisation and positive for another, and that is the widest of several such stretches. But to count as hyperbolic it has to be larger in size than ε₂ in both, and no such range is 0.05 eV wide. Within that stretch it comes nearest at 7.20 eV, where ε is 0.51 + 3.8i across c and −0.41 + 4.2i along c."]}, "run_times": {"this_property": ["r²SCAN single point with independent-particle optics (10 atoms, 512 k-points, 163 bands, k·p interpolation between the k-points): 2.1 min on 4 vCPUs (AMD EPYC)."]}}